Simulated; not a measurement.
{"formula": "NbPd3Al2", "space_group": "P4/mmm", "property": "Bader charges", "method": {"name": "r²SCAN, with Bader's analysis of the density", "program": "our DFT code", "known_error": "In our tests on over 100 crystals, our DFT code's and VASP's mean charges of an element differed by 0.01 e in the median, and by about 0.3 e at most, in perchlorates, where our DFT code's match a calculation with all the electrons."}, "notes": ["Sites are numbered by element in the order of the structure's list, and are given only where an element's atoms differ by 0.05 e or more.", "A Bader charge is not an oxidation state: in a salt it's usually smaller, and in an alloy it also counts how the atoms share the space.", "Our own script averages the atoms' charges, and gives any maximum of the density on a bond between two like atoms of a non-metal or metalloid to those atoms.", "Electrons between the atoms, as in an electride, count as an atom's unless the density has a maximum there."], "structure": {"cell": {"a": 2.931, "c": 10.347}, "sites": [["Nb", "1a", 0, 0, 0], ["Pd", "1d", 0.5, 0.5, 0.5], ["Pd", "2h", 0.5, 0.5, 0.1941], ["Al", "2g", 0, 0, 0.3429]], "relaxed_in": "r²SCAN", "starting_structure": "a calculated one from the Alexandria database"}, "values": {"mean_charges_e": {"Nb": 0.93, "Pd": -1.56, "Al": 1.88}, "charges_of_unlike_sites_e": {"Pd1": -1.77, "Pd2": -1.46}, "mean_basin_volumes_Å3": {"Nb": 15.3, "Pd": 20.4, "Al": 6.1}}, "ground_state": {"method": "r²SCAN", "program": "our DFT code", "energy_above_hull_meV_per_atom": 35, "magnetic_order": "none"}, "run_times": {"this_property": ["Our DFT code, r²SCAN single point with Bader charges (6 atoms, 972 k-points): 16 s on 4 vCPUs (AMD EPYC)."]}}